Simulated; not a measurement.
{"formula": "C14H12CoN4", "space_group": "C2/c", "property": "band gap", "method": {"name": "HSE06, without phonons or spin–orbit coupling", "program": "dft", "known_error": "In our tests on 44 magnetic insulators of 3d metals, HSE06 missed the measured gap, mostly an edge of absorption, by 0.7 eV on average, and was usually too wide."}, "notes": ["HSE06 can open a false gap in a magnetic chalcogenide, pnictide or intermetallic compound of V, Cr, Fe, Co or Ni that is really a metal, or make a real gap far too wide: in one of our tests three times the measured one.", "Excitations within a partly filled d shell can absorb light far below this gap.", "Coordinates of k are in the reciprocal axes of the conventional cell.", "The remaining notes are on the crystal's structure and ground state.", "r²SCAN+rVV10 can choose the wrong magnetic order, or give one to a crystal that really has none."], "caution": "The crystal's structure or ground state is in some doubt; see the notes after the results.", "values": {"band_gap_eV": 3.76, "gap_type": "indirect, but nearly direct", "valence_top_at": "zone-boundary point k = (0, 0, 0.5)", "conduction_bottom_at": "Γ", "least_direct_gap_eV": 3.77, "least_direct_gap_at": "zone-boundary point k = (0, 0, 0.5)"}, "structure": {"cell": {"a": 24.757, "b": 7.511, "c": 7.214, "beta": 89.92}, "sites": [["Co", "4e", 0, 0.0314, 0.25], ["C", "8f", 0.0979, 0.2229, 0.1268], ["C", "8f", 0.1037, 0.1341, 0.8384], ["C", "8f", 0.1348, 0.2083, 0.9803], ["C", "8f", 0.1981, 0.3306, 0.647], ["C", "8f", 0.1933, 0.2338, 0.9851], ["C", "8f", 0.2237, 0.2877, 0.8298], ["C", "8f", 0.2207, 0.1968, 0.1505], ["N", "8f", 0.0495, 0.1566, 0.0779], ["N", "8f", 0.0535, 0.1002, 0.8982], ["H", "8f", 0.1042, 0.2727, 0.2657], ["H", "8f", 0.1154, 0.0988, 0.6993], ["H", "8f", 0.1604, 0.4048, 0.664], ["H", "8f", 0.1884, 0.2086, 0.5708], ["H", "8f", 0.1974, 0.1493, 0.2683], ["H", "8f", 0.2253, 0.4089, 0.5606]], "relaxed_in": "r²SCAN+rVV10", "starting_structure": "a measured one from the Crystallography Open Database"}, "ground_state": {"method": "r²SCAN+rVV10", "program": "dft", "energy_above_hull_meV_per_atom": 210, "band_gap_eV": 2.01, "magnetic_order": "antiferromagnetic"}, "notes_on_the_results": {"notes": ["The remaining notes are on the crystal's structure and ground state.", "The crystal's relaxation moved far from the starting structure.", "Its volume ends 12% smaller and its cell's b ends 14% shorter than in the measured structure from which it began, which is beyond the usual error."]}, "run_times": {"this_property": ["HSE06 single point with band energies (62 atoms, 15 k-points, bands at 5 k-points, spin-polarised): 1.7 min on 32 vCPUs (AMD EPYC)."]}}